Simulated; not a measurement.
{"formula": "Na2BiIO6", "space_group": "P2_1/c", "property": "relaxed structure and formation energy", "method": {"name": "r²SCAN", "program": "dft", "known_error": "On oxides and halides in our tests, it missed measured formation enthalpies by 0.07 eV per atom and volumes by 1% on average. Its competing phases and elements may have used any of our builds. Put on one zero, their energies agreed within 0.13 meV per atom in nine of ten, but about one magnetic run in fifty ended in another state."}, "notes": ["A learned potential took the relaxation's first steps, and DFT finished it. No distortion of lower symmetry was looked for, except any that an order of spins or orbitals brings, so the crystal may be unstable against one.", "The values with spin–orbit coupling rest on a further run, with no atom moved. All the others leave it out. In our tests on four compounds of Pb, formation energies lay 0.12 eV per atom below measured enthalpies on average without the coupling, and 0.03 below with it.", "The hull is built from a list of measured and predicted phases of these elements, in the same method. Most of those were relaxed by a learned potential and then loosely by DFT, which in a few left the potential's cell as it was.", "Without spin–orbit coupling, which lowers free atoms of Tl, Pb, Bi and Po, the cohesive energy is too high.", "A label such as O1 counts that element's sites, in the structure's order.", "The formation energy is relative to bcc Na, rhombohedral Bi, solid I₂ and O₂ molecules.", "Our list of phases has no other structure of this formula, so none was compared.", "With spin–orbit coupling a gap in r²SCAN is usually too narrow, so it needn't be nearer the real one than the gap without."], "values": {"formation_energy_eV_per_atom": -1.136, "energy_above_hull_meV_per_atom": 0, "cohesive_energy_eV_per_atom": 3.41, "band_gap_eV": 2.12, "gap_is_direct": false, "least_direct_gap_eV": 2.67, "density_g_per_cm3": 6.07, "volume_Å3_per_atom": 13.06, "magnetic_order": "none", "formation_energy_with_spin_orbit_eV_per_atom": -1.073, "band_gap_with_spin_orbit_eV": 1.87, "least_direct_gap_with_spin_orbit_eV": 2.42, "dimensions_of_bonding": 3, "is_polar": false, "nearest_neighbours_Å": {"I–O": 1.89, "Bi–O": 2.3, "Na–O": 2.34}, "neighbours": {"Na": "8 O at 2.34 to 2.95 Å [1 more O at 3.40 Å]", "Bi": "6 O (2 at 2.30, 2 at 2.35 and 2 at 2.36 Å) [BiO₆ octahedron, angles 86 to 94°]", "I": "6 O at 1.89 Å [IO₆ octahedron]", "O1": "1 I at 1.89 Å, 2 Na at 2.34 and 2.45 Å and 1 Bi at 2.35 Å", "O2": "1 I at 1.89 Å, 1 Bi at 2.30 Å and 3 Na (1 at 2.36, 1 at 2.74 and 1 at 2.82 Å)", "O3": "1 I at 1.89 Å, 3 Na (1 at 2.36, 1 at 2.67 and 1 at 2.95 Å) and 1 Bi at 2.36 Å"}, "shortest_distances_of_other_pairs_Å": {"Na–Bi": 3.29, "Na–Na": 3.94}, "lowest_mixture_of_other_formulas": [{"formula": "NaIO3", "space_group": "Pnma", "share_of_atoms": 0.375, "formation_energy_eV_per_atom": -0.956, "structure_is_from": "the Materials Project"}, {"formula": "BiO2", "space_group": "C2/c", "share_of_atoms": 0.3, "formation_energy_eV_per_atom": -1.1, "structure_is_from": "the Materials Project"}, {"formula": "Na5IO6", "space_group": "C2/m", "share_of_atoms": 0.3, "formation_energy_eV_per_atom": -1.462, "structure_is_from": "the Materials Project"}, {"formula": "O2", "space_group": "C2/m", "share_of_atoms": 0.025, "formation_energy_eV_per_atom": -0.028, "structure_is_from": "the Materials Project"}], "energy_above_that_mixture_meV_per_atom": -8}, "structure": {"cell": {"a": 5.617, "b": 5.78, "c": 9.814, "beta": 124.91}, "sites": [["Na", "4e", 0.2575, 0.0465, 0.7461], ["Bi", "2a", 0, 0, 0], ["I", "2d", 0.5, 0, 0.5], ["O", "4e", 0.1725, 0.0479, 0.2798], ["O", "4e", 0.2734, 0.6745, 0.0487], ["O", "4e", 0.4014, 0.2291, 0.0653]], "relaxed_in": "r²SCAN", "before_relaxation": {"source": "a calculated one from the Alexandria database", "space_group": "P2_1/c", "cell": {"a": 5.699, "b": 5.841, "c": 9.939, "beta": 124.91}, "sites": [["Na", "4e", 0.2575, 0.0441, 0.7467], ["Bi", "2a", 0, 0, 0], ["I", "2d", 0.5, 0, 0.5], ["O", "4e", 0.1729, 0.0447, 0.2788], ["O", "4e", 0.2753, 0.6769, 0.0493], ["O", "4e", 0.3963, 0.229, 0.0633]]}}, "notes_on_the_results": {"notes": ["Through its 8 O, Na shares faces with 1 Bi and 1 I, edges with 4 Na, 2 Bi and 2 I, and corners with 6 Na, 1 Bi and 1 I. Through its 6 O, Bi shares faces with 2 Na, edges with 4 Na, and corners with 2 Na and 6 I. Through its 6 O, I shares faces with 2 Na, edges with 4 Na, and corners with 2 Na and 6 Bi.", "The relaxed crystal is itself among the listed phases, one from Alexandria.", "No moments survive from a start with parallel spins.", "The band gap is indirect, from the zone-boundary point k = (0.5, 0.5, −0.5) to the zone-boundary point k = (0.5, 0, −1). The least direct gap lies at the zone-boundary point k = (0.5, 0, −1). Here k is in the reciprocal axes of the conventional cell.", "Without spin–orbit coupling, a wide gap in r²SCAN of an oxide of Bi is typically within about 10% of the measured edge of absorption."]}, "run_times": {"relaxation_and_ground_state": ["The learned potential PET-MAD, first guess at the structure, which DFT may not use (20 atoms): 15 s on 4 vCPUs (AMD EPYC).", "r²SCAN single point, 2 runs (20 atoms): 13 s (24 k-points) and 34 s (36 k-points, spin-polarised) on 4 vCPUs (Intel Xeon).", "r²SCAN single point (20 atoms, 150 k-points): 8 s on 16 vCPUs (AMD EPYC).", "r²SCAN relaxation (20 atoms, 36 k-points, 6 steps): 10 s on 16 vCPUs (AMD EPYC).", "r²SCAN single point with band energies, 2 runs (20 atoms, 36 k-points): 11 s (bands at 31 k-points) and 16 s (bands at 98 k-points) on 16 vCPUs (Intel Xeon).", "r²SCAN+SOC single point with band energies, 2 runs (20 atoms, 24 k-points): 15 s (bands at 12 k-points) and 26 s (with a search for the band edges over many further k-points) on 16 vCPUs (Intel Xeon).", "Together these used 27 vCPU-minutes."]}}